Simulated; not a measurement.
{"formula": "Co3S4", "space_group": "Fd-3m", "property": "magnetic ground state among collinear orders", "method": {"name": "r²SCAN", "program": "dft", "known_error": "On insulators without a U in our tests, it told rightly whether a magnet has a net moment or is an antiferromagnet in 124 of 135, missed measured ordered moments by 0.4 μB on average, and gave an order to 9 of 22 that really have none."}, "notes": ["The moments are spins alone, and a site's is that within a sphere whose radius is about 0.4 of its atom's shortest bond.", "A label such as Co1 counts that element's sites, in the structure's order.", "r²SCAN's large moments can open a gap in a chalcogenide or pnictide of Fe, Co or Ni that is really a metal, as FeSe is, though a real gap may also be over twice as wide."], "caution": "Some of these results are doubtful; see the notes after them.", "values": {"magnetic_order": "antiferromagnetic", "kind_of_order_is_decided_in_this_method": true, "net_moment_μB_per_formula_unit": 0.0, "site_moments_μB": {"Co1": [2.0, -2.0]}, "list_of_orders": [{"order": "the ground state's order (spins opposed in all of the Co1–Co1 pairs at 4.11 Å)", "energy_meV_per_magnetic_atom": -121}, {"order": "spins opposed in half of the Co1–Co1 pairs at 4.11 Å", "energy_meV_per_magnetic_atom": -77}, {"order": "parallel spins", "energy_meV_per_magnetic_atom": 0}, {"order": "no moments", "energy_meV_per_magnetic_atom": 747}]}, "structure": {"origin_choice": 2, "cell": {"a": 9.446}, "sites": [["Co", "8a", 0.125, 0.125, 0.125], ["Co", "16d", 0.5, 0.5, 0.5], ["S", "32e", 0.2618, 0.2618, 0.2618]], "relaxed_in": "r²SCAN", "starting_structure": "a measured one from the Crystallography Open Database"}, "ground_state": {"method": "r²SCAN", "program": "dft", "energy_above_hull_meV_per_atom": 0}, "notes_on_the_results": {"notes": ["By their coarse meshes of k-points, the list's energies can be several meV off.", "Spins are opposed in all of the Co1–Co1 pairs at 4.09 Å. The spins form alternating (100) layers, 2.4 Å apart.", "This is the lowest state found from 16 collinear starts. The list's distances and energies, per magnetic atom, are from rougher runs with fewer k-points, on the structure relaxed from parallel spins. With the two compared states relaxed and with the full k-points, this state lies 128 meV per magnetic atom below parallel spins. In the list, the states at 0 and +747 are metals. The atoms that count as magnetic here are 1/3 of the Co."]}}